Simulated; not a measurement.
{"formula": "Ta2H", "space_group": "C222", "property": "Bader charges", "method": {"name": "r²SCAN, with Bader's analysis of the density", "program": "our DFT code", "known_error": "In our tests on over 100 crystals, our DFT code's and VASP's mean charges of an element differed by 0.01 e in the median, and by about 0.3 e at most, in perchlorates, where our DFT code's match a calculation with all the electrons."}, "notes": ["A Bader charge is not an oxidation state: in a salt it's usually smaller, and in an alloy it also counts how the atoms share the space.", "Our own script averages the atoms' charges, and gives any maximum of the density on a bond between two like atoms of a non-metal or metalloid to those atoms.", "Electrons between the atoms, as in an electride, count as an atom's unless the density has a maximum there.", "The values leave out spin–orbit coupling."], "caution": "The crystal's structure or ground state is in some doubt; see the notes after the results.", "structure": {"cell": {"a": 3.422, "b": 4.745, "c": 4.764}, "sites": [["Ta", "4k", 0.25, 0.25, 0.264], ["H", "2a", 0, 0, 0]], "relaxed_in": "r²SCAN", "starting_structure": "a calculated one from the Materials Project"}, "values": {"mean_charges_e": {"Ta": 0.36, "H": -0.73}, "mean_basin_volumes_Å3": {"Ta": 17.1, "H": 4.5}}, "ground_state": {"method": "r²SCAN", "program": "our DFT code", "energy_above_hull_meV_per_atom": 0, "magnetic_order": "none"}, "notes_on_the_results": {"notes": ["The remaining notes are on the crystal's structure and ground state.", "Learned potentials relaxed some other structures of this formula and put them higher, and DFT didn't calculate them, so one may still be lower."]}, "run_times": {"this_property": ["Our DFT code, r²SCAN single point with Bader charges (3 atoms, 5,054 k-points): 15 s on 4 vCPUs (AMD EPYC)."]}}